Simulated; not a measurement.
{"formula": "ZnIn4P4S", "space_group": "R3m", "property": "large polarons", "method": {"name": "r²SCAN+rVV10, by Fröhlich's model and Feynman's solution of it, from the band masses, the Born charges and the vibrations at Γ, with the response to a field in r²SCAN", "program": "dft", "known_error": "In our tests on six simple semiconductors and halides, the electrons' coupling lay within 20% of the value that follows from measurements in five (listed by Devreese, arXiv:cond-mat/0004497) and was half of it in CuCl (whose measured phonon we took from memory), and holes, edges of d or f bands and compounds of Pb, Bi or Po weren't tested."}, "notes": ["Spin–orbit coupling is left out. Where an edge is made of the levels of In, other than s levels, it can change that carrier's mass severalfold, and the other values change with the mass.", "Masses are in electron masses, at the polar phonons' energy from each band edge, and α is the Fröhlich coupling. The model leaves out short-range forces, which can trap a carrier whatever its α."], "caution": "Some of these results are doubtful; see the notes after them.", "values": {"electron_frohlich_coupling": 0.199, "electron_polaron_binding_meV": 7.5, "electron_polaron_mass_m_e": 0.11, "hole_frohlich_coupling": 0.494, "hole_polaron_binding_meV": 19, "hole_polaron_mass_m_e": 0.76, "mean_longitudinal_polar_phonon_meV": 38}, "structure": {"cell": {"a": 4.113, "c": 50.026}, "sites": [["Zn", "3a", 0, 0, 0], ["In", "3a", 0, 0, 0.2001], ["In", "3a", 0, 0, 0.3966], ["In", "3a", 0, 0, 0.6015], ["In", "3a", 0, 0, 0.7983], ["P", "3a", 0, 0, 0.0461], ["P", "3a", 0, 0, 0.2513], ["P", "3a", 0, 0, 0.4478], ["P", "3a", 0, 0, 0.8495], ["S", "3a", 0, 0, 0.6516]], "relaxed_in": "r²SCAN+rVV10", "starting_structure": "a calculated one, made by putting other elements into a structure from the Materials Project or the Crystallography Open Database and relaxing it with the learned potential PET-OMat"}, "ground_state": {"method": "r²SCAN+rVV10", "program": "dft", "energy_above_hull_meV_per_atom": 38, "magnetic_order": "none"}, "notes_on_the_results": {"notes": ["ε∞ is 8.71 and ε₀ is 12.1, and 1/ε∞ − 1/ε₀, as a mean over directions, is 0.0324. The longitudinal polar modes that screen most lie between 24 and 44 meV.", "Electrons, at Γ: the conductivity mass is 0.11, and α uses ⟨√m⟩² = 0.10. Summed over the polar modes, α is 0.20, and with a mean phonon of 38 meV the length √(ħ/2mω) is 31.4 Å. The polaron is bound by 7.5 meV, and its mass is 0.11.", "Holes, at Γ: the conductivity mass is 0.68, and α uses ⟨√m⟩² = 0.66, over 2 bands. Summed over the polar modes, α is 0.49, and with a mean phonon of 38 meV the length √(ħ/2mω) is 12.3 Å. The polaron is bound by 19.1 meV, and its mass is 0.76. With the band's anisotropy, the coupling adds to the polaron's mass, to first order, as α = 0.66 would in a round band. By direction and band, the masses run from about 0.089 to 7.4 or more, so one mass stands for them only roughly.", "Each band within 0.12 eV of an edge is calculated out to 0.4 Å⁻¹ from it, and interpolated smoothly between the calculated directions. The conductivity mass is from the carriers' mean squared speed in those bands, by Boltzmann's weights. Their kT is set to two fifths of the phonons' energy, so that a parabolic band's current would be carried at that energy.", "For the coupling and the range of masses, a band is taken as a parabola in each direction, which understates α and the polaron's mass where it flattens further out. Where it doesn't reach the phonons' energy, the parabola is fitted where it comes nearest to that, and is rough. In the coupling, a split-off band counts by its Boltzmann factor at 300 K, or is left out if it's over 0.04 eV away and flat in some direction. A polaron's mass is the conductivity mass times the factor that Feynman's whole solution gives for the ellipsoid that best fits its band.", "With so narrow a calculated gap, ε∞ and a light band's mass can be far off, and the polarons' values with them.", "The remaining notes are on the crystal's structure and ground state.", "At its size, the gap in r²SCAN+rVV10 is typically 20 to 40% too narrow, by our tests, and can be under half the real one."]}, "run_times": {"this_property": ["r²SCAN+rVV10 finite-difference Γ-point phonons with their ground state (10 atoms, 121 k-points): 70 s on 16 vCPUs (AMD EPYC).", "r²SCAN DFPT permittivity and Born charges with their ground state (10 atoms, 121 k-points, 289-point k-mesh for the density and further k-points of its own for the field's response): 49 s on 16 vCPUs (AMD EPYC).", "r²SCAN+rVV10 single point with band energies (10 atoms, 121 k-points, bands at 56 k-points): 11 s on 16 vCPUs (AMD EPYC).", "r²SCAN+rVV10 single point with band energies (10 atoms, 121 k-points, bands at 169 k-points): 76 s on 4 vCPUs (Intel Xeon).", "Together these used 40 vCPU-minutes."]}}